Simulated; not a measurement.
{"formula": "RbLaO2", "space_group": "R-3m", "property": "vacancy", "of": {"defect": "Rb vacancy", "charge": 0}, "method": {"name": "r²SCAN supercell, relaxed in a fixed cell", "program": "dft", "known_error": "In 25 pure metals the vacancy's energy was 0.3 eV from the measured one on average and up to 1.1 eV off, and five vacancies other than O's in compounds with a gap were 0.2 to 1.1 eV too low; no alloy or metallic compound was checked, and of magnetic compounds only two oxides, whose O vacancies were 0.3 and 0.9 eV too high."}, "notes": ["It is in a supercell of 64 atoms that repeats every 10.8 Å.", "In the compound the chemical potential of Rb is at most its element's, and wherever it is lower, the vacancy costs less by as much.", "Only the neutral defect was calculated, though in a crystal with a gap a charged one may cost less.", "The remaining notes are on the crystal's structure and ground state.", "The gap in r²SCAN is typically 20 to 30% too narrow, by our tests."], "caution": "Some of these results are doubtful; see the notes after them.", "values": {"formation_energy_with_its_atom_put_in_its_element_eV": 3.33, "the_same_with_no_atom_moved_eV": 3.68, "element_as": "bcc Rb (space group Im-3m)", "change_of_net_moment_muB": 0.9}, "structure": {"cell": {"a": 3.738, "c": 19.607}, "sites": [["Rb", "3a", 0, 0, 0], ["La", "3b", 0, 0, 0.5], ["O", "6c", 0, 0, 0.2275]], "relaxed_in": "r²SCAN", "starting_structure": "a measured one from the Crystallography Open Database"}, "ground_state": {"method": "r²SCAN", "program": "dft", "energy_above_hull_meV_per_atom": 0, "magnetic_order": "none"}, "notes_on_the_results": {"notes": ["Relaxing moves the nearest atoms: 6 O by 0.08 Å outwards.", "The crystal's gap in r²SCAN is 3.87 eV, and the vacancy leaves 1.0 holes in the valence band or near it. Electrons or holes crowd the band of so small a cell, and an estimate of that, 0.05 eV, has been taken off the energy.", "Many real oxides, nitrides and halides trap a hole on one or two anions beside a cation's vacancy, and a functional without exact exchange tends to spread it. So such a vacancy's empty levels may lie much deeper in the gap, and nothing here shows that it is a shallow acceptor.", "A learned potential (PET-OMat) gave DFT its first guess, and found no other low minimum by pushing the atoms around this vacancy."]}, "run_times": {"this_property": ["The learned potential PET-OMat, relaxations of a supercell with a vacancy (63 atoms, 1 defect position): 35 s on 16 vCPUs (AMD EPYC).", "r²SCAN relaxation in a fixed cell, 3 runs (4 k-points): from 11 s (63 atoms, 4 steps) to 19 s (63 atoms, spin-polarised, 3 steps) on 16 vCPUs (AMD EPYC), summing to 42 s.", "r²SCAN single point, 5 runs: from 3 s (4 atoms, 64 k-points) to 46 s (63 atoms, 4 k-points, spin-polarised) on 4 vCPUs, summing to 2.2 min.", "r²SCAN single point (63 atoms, 3×3×3 k-mesh, spin-polarised): 41 s on 16 vCPUs (AMD EPYC).", "Together these used 40 vCPU-minutes.", "Its runs, timed or not, include those on the perfect crystal, but not any shared ones behind its element's energy."]}}